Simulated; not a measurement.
{"formula": "CoPa2MoO8", "space_group": "I-4", "property": "relaxed structure and formation energy", "method": {"name": "r²SCAN+U (U = 2.3 eV on Co and 2.7 eV on Mo)", "program": "dft", "known_error": "On oxides and halides with a U in our tests, it missed measured formation enthalpies by 0.03 eV per atom and volumes by 1% on average."}, "notes": ["A learned potential took the relaxation's first steps, and DFT finished it. No distortion of lower symmetry was looked for, except any that an order of spins or orbitals brings, so the crystal may be unstable against one.", "The values with spin–orbit coupling rest on a further run, with no atom moved and the spins started along c. All the others leave it out. With Pa to Cm we haven't tested the coupling's effect on the formation energy against measurement, and it can differ much between functionals and between programs.", "The hull is built from a list of measured and predicted phases of these elements, in the same method. Most of those were relaxed by a learned potential and then loosely by DFT, which in a few left the potential's cell as it was.", "The energies of the metals with a U, and of O₂, F₂ and Cl₂, each have a shift that is fitted to measured formation enthalpies.", "A label such as Pa1 counts that element's sites, in the structure's order.", "The formation energy is relative to Co's fitted energy, tetragonal Pa, Mo's fitted energy and O₂'s fitted energy.", "Our list of phases has no other structure of this formula, so none was compared.", "Few compounds of Pa have been made, so a missing competing phase is likelier than usual.", "Protactinium has no stable isotope, so this crystal is radioactive.", "The gap in r²SCAN+U may be too narrow, but a U on Mo or W can also open a gap in a crystal that is really a metal.", "r²SCAN+U can choose the wrong magnetic order, or give one to a crystal that really has none."], "caution": "Some of these results are doubtful; see the notes after them.", "values": {"formation_energy_eV_per_atom": -3.009, "energy_above_hull_meV_per_atom": 15, "band_gap_eV": 2.36, "gap_is_direct": false, "least_direct_gap_eV": 2.48, "density_g_per_cm3": 8.58, "volume_Å3_per_atom": 12.01, "magnetic_order": "ferrimagnetic", "kind_of_order_is_decided_in_this_method": true, "net_moment_μB_per_formula_unit": 1.0, "formation_energy_with_spin_orbit_eV_per_atom": -3.025, "band_gap_with_spin_orbit_eV": 2.22, "dimensions_of_bonding": 3, "is_polar": false, "nearest_neighbours_Å": {"Mo–O": 1.98, "Co–O": 2.06, "Pa–O": 2.25}, "neighbours": {"Co": "8 O (4 at 2.06 and 4 at 2.59 Å) [distorted CoO₈ cube]", "Pa1": "8 O (4 at 2.25 and 4 at 2.31 Å)", "Pa2": "8 O at 2.28 Å", "Mo": "8 O (4 at 1.98 and 4 at 2.54 Å)", "O1": "1 Mo at 1.98 Å, 2 Pa at 2.28 and 2.31 Å and 1 Co at 2.59 Å", "O2": "1 Co at 2.06 Å, 2 Pa at 2.25 and 2.28 Å and 1 Mo at 2.54 Å"}, "shortest_distances_of_other_pairs_Å": {"Co–Pa": 3.67, "Pa–Mo": 3.67, "Co–Mo": 3.73, "Pa–Pa": 3.73}, "lowest_mixture_of_other_formulas": [{"formula": "Pa2O5", "space_group": "R-3m", "share_of_atoms": 0.583, "formation_energy_eV_per_atom": -3.954, "structure_is_from": "our own calculations"}, {"formula": "MoO2", "space_group": "P4_2/mnm", "share_of_atoms": 0.25, "formation_energy_eV_per_atom": -2.052, "structure_is_from": "the Materials Project"}, {"formula": "CoO", "space_group": "P6_3mc", "share_of_atoms": 0.167, "formation_energy_eV_per_atom": -1.233, "structure_is_from": "the Materials Project"}], "energy_above_that_mixture_meV_per_atom": 15}, "structure": {"cell": {"a": 5.184, "c": 10.723}, "sites": [["Co", "2a", 0, 0, 0], ["Pa", "2b", 0, 0, 0.5], ["Pa", "2c", 0, 0.5, 0.25], ["Mo", "2d", 0, 0.5, 0.75], ["O", "8g", 0.2012, 0.248, 0.6507], ["O", "8g", 0.2114, 0.7414, 0.1045]], "relaxed_in": "r²SCAN+U (U = 2.3 eV on Co and 2.7 eV on Mo)", "before_relaxation": {"source": "a calculated one from the Alexandria database", "space_group": "I-4", "cell": {"a": 5.219, "c": 10.73}, "sites": [["Co", "2a", 0, 0, 0], ["Pa", "2b", 0, 0, 0.5], ["Pa", "2c", 0, 0.5, 0.25], ["Mo", "2d", 0, 0.5, 0.75], ["O", "8g", 0.2098, 0.2444, 0.6464], ["O", "8g", 0.221, 0.7496, 0.1089]]}}, "notes_on_the_results": {"notes": ["Through its 8 O, Co shares edges with 8 Pa and 4 Mo. Through its 8 O, each Pa shares edges with 4 Co, 4 Pa and 4 Mo. Through its 8 O, Mo shares edges with 4 Co and 8 Pa.", "The CoO in the mixture lies 4 meV per atom below its usual form, which is in space group Fm-3m (COD 1533087).", "Occupations of the d shells' natural orbitals, out of 1 for each spin, with U = 2.3 eV on Co and 2.7 eV on Mo: Co, majority 1.00 × 2, 0.99 × 3 and minority 0.99 × 2, 0.09 × 3; Mo, majority 0.98, 0.97, 0.32 × 3 and minority 0.29, 0.28 × 2, 0.16, 0.14.", "The electrons with a U may settle in several states, and this is the lowest that a search found in this cell.", "The band gap is indirect, from a point near k = (0.29, 0.19, 0) to a point near k = (0.28, 0.06, 1). Both edges of the gap belong to the minority spin. The least direct gap within one spin lies at a point near k = (0.47, 0.14, 0). Here k is in the reciprocal axes of the conventional cell."]}, "run_times": {"relaxation_and_ground_state": ["The learned potential PET-OMat, first guess at the structure, which DFT may not use (12 atoms): 11 s on 4 vCPUs (AMD EPYC).", "r²SCAN+U single point, 11 runs: from 8 s (12 atoms, 4×4×4 k-mesh, light settings) to 51 s (12 atoms, 245 k-points, spin-polarised) on 4 vCPUs (AMD EPYC), summing to 4.1 min.", "r²SCAN+U single point, 3 runs (24 atoms, 32 k-points, spin-polarised, light settings): 17 to 20 s each on 16 vCPUs (AMD EPYC), summing to 55 s.", "r²SCAN+U search for the lowest filling of the orbitals, 2 runs (12 atoms, 16 k-points, spin-polarised, light settings): 7 to 28 s each on 4 vCPUs (AMD EPYC).", "r²SCAN+U relaxation (12 atoms, 75 k-points, spin-polarised, 8 steps): 39 s on 16 vCPUs (AMD EPYC).", "r²SCAN+U single point with band energies, 3 runs (12 atoms, 245 k-points, spin-polarised): from 14 s (bands at 15 k-points) to 26 s (bands at 84 k-points) on 16 vCPUs (AMD EPYC), summing to 58 s.", "r²SCAN+U single point with band energies (12 atoms, 4×4×4 k-mesh, bands at 18 k-points, spin-polarised): 26 s on 4 vCPUs (AMD EPYC).", "r²SCAN+U+SOC single point with band energies, 2 runs (12 atoms, 4×4×4 k-mesh): 32 s (bands at 18 k-points) and 2.2 min (with a search for the band edges over many further k-points) on 16 vCPUs (AMD EPYC).", "Together these used 1.8 vCPU-hours."]}}